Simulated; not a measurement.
{"formula": "YCoIrGe2", "space_group": "I-4m2", "property": "Bader charges", "method": {"name": "r²SCAN, with Bader's analysis of the density", "program": "our DFT code", "known_error": "In our tests on over 100 crystals, our DFT code's and VASP's mean charges of an element differed by 0.01 e in the median, and by about 0.3 e at most, in perchlorates, where our DFT code's match a calculation with all the electrons."}, "notes": ["A Bader charge is not an oxidation state: in a salt it's usually smaller, and in an alloy it also counts how the atoms share the space.", "Our own script averages the atoms' charges, and gives any maximum of the density on a bond between two like atoms of a non-metal or metalloid to those atoms.", "Electrons between the atoms, as in an electride, count as an atom's unless the density has a maximum there.", "The values leave out spin–orbit coupling.", "The remaining notes are on the crystal's structure and ground state.", "r²SCAN puts the magnetic metals Cr, Fe and Co too low in energy beside many of their compounds, so one that has been made can seem unstable, most of all where that element is among its competing phases."], "caution": "The crystal's structure or ground state is in some doubt; see the notes after the results.", "structure": {"cell": {"a": 4.042, "c": 10.228}, "sites": [["Y", "2a", 0, 0, 0], ["Co", "2c", 0, 0.5, 0.25], ["Ir", "2d", 0, 0.5, 0.75], ["Ge", "4e", 0, 0, 0.3767]], "relaxed_in": "r²SCAN", "starting_structure": "a calculated one from the Alexandria database"}, "values": {"mean_charges_e": {"Y": 1.75, "Co": -0.09, "Ir": -1.19, "Ge": -0.24}, "mean_basin_volumes_Å3": {"Y": 15.1, "Co": 13.3, "Ir": 21.5, "Ge": 16.8}}, "ground_state": {"method": "r²SCAN", "program": "our DFT code", "energy_above_hull_meV_per_atom": 23, "magnetic_order": "antiferromagnetic"}, "notes_on_the_results": {"notes": ["The remaining notes are on the crystal's structure and ground state.", "Only some starts reach its moments, and DFT often gives such a metal moments that the real one lacks, so this one's may not be real."]}, "run_times": {"this_property": ["Our DFT code, r²SCAN single point with Bader charges (10 atoms, 576 k-points, spin-polarised): 69 s on 16 vCPUs (AMD EPYC)."]}}